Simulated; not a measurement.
{"fragment": "SiH2CH3", "formula": "SiCH5", "covered_by": "CH3*, 12 in the cell, or 7.9 a nm²", "face": "TaSi₂(10-12)", "about": "Part of a network of reactions for the thermal atomic layer deposition of TaSi2 on itself. The slab was cut from the crystal at rev-vdW-DF2's lattice (a = 4.800, c = 6.586 Å), and is 7.6 Å thick, with its lowest 52% of atoms held and Si outermost. In rev-vdW-DF2 it had the lowest surface energy of 24 endings of 6 low-index faces that aren't polar, each in its smallest cell, at chemical potentials midway between those of the film's equilibria with its two neighbouring solids. In rev-vdW-DF2's tests of this slab with Cl, CO and an adatom, a finer k-mesh than the energies' moved an energy of adsorption by up to 0.009 eV (0.6%), a wider cell (where the site was the same) by 0.01 eV (0.7%), and more held layers by 0.06 eV (3.8%), where the percentages are of those energies' mean size.", "method": "Plane-wave PAW DFT in our DFT code. rev-vdW-DF2 made the structures and vibrations, from starts that learned potentials proposed, and r²SCAN+rVV10, optB88-vdW and RPBE are single points on those structures. optB88-vdW is close kin to rev-vdW-DF2, so their agreement shows little. RPBE has no dispersion, so it binds large fragments too weakly, to the slab and to each other. A star marks what is adsorbed. Energies are electronic, with no zero-point energy unless they say so. PET-MAD ran with D3 dispersion. The slab is Ta27Si60, with its lowest 45 atoms held, in a cell of 1.53 nm² by 25 Å, with a dipole correction. Its k-mesh is 2×2 shifted for structures and 3×3 shifted for energies, which are extrapolated from a Gaussian smearing of 0.2 eV. Each energy had a search for lower electronic states. rev-vdW-DF2's also tested for a magnet, and the other methods have spin only where it found one. In a bond or a structure the slab's atoms are marked (s) and the layer's (l), and z is from the slab's highest atom under the layer alone. Atoms count as bonded within 1.22 times the sum of their covalent radii plus 0.1 Å, and hollows of different stacking aren't told apart. Wavenumbers are with the slab held still, so by the reduced mass the stretch of a bond to one of its atoms is too low, by up to about half where that atom is much the lighter. The layer is held still too, so the stretch of a heavy atom's bond to one of its light atoms can be several times too low. The layer's copies are spectators, and whatever the equation names is added to them. Every structure has that same count, which stay whole on the slab but are arranged anew, and its energy is taken against the layer alone, as its own search arranged it, which needn't be the lowest way. What is added can squeeze the spectators into the rest of a small cell, which can cost more than on a wide face at this coverage. Only a metal atom that is added, bare or in a complex, may bond to spectators, and not if one of its ligands is their like. Any other bond to one counts as another species, and so as another step. Whether such a layer would form, or last at a process's temperature, isn't tested here.", "the_layer_alone_in_rev-vdW-DF2": {"copies_by_their_bonds": {"C to 1 Si": 7, "C to 1 Si and 1 Ta; H to 1 Ta": 3, "C to 1 Ta": 2}, "it_rebuilds_the_face": "It moves atoms of the slab by up to about 1.1 Å."}, "known_errors": ["Against 9 binding energies of H, O and small molecules on Ru, Rh and Ir, derived from measurements, the mean absolute error was 0.33 eV (29% of the mean size) in rev-vdW-DF2, 0.49 (43%) in r²SCAN+rVV10, 0.33 (29%) in optB88-vdW and 0.29 (25%) in RPBE. In rev-vdW-DF2, all of them were too strong. RPBE's error is mostly that of NH₃ and two alkanes, which it binds too weakly or not at all. In rev-vdW-DF2, 7 differences between them of over 0.2 eV (0.61 on average) were 25% off, and 100% had the right sign. So rev-vdW-DF2 missed our pass mark (0.2 eV and 25%, with differences under 50% off and 85% right in sign). Trends between faces are barely tested. No measured case had a halogen, a precursor or a large ligand, or was on Mo or a compound.", "That check is of clean faces. Among spectators only two values were checked, water's binding among O on Ru and CO's barrier to burning among O on Rh (with 0.44 of a layer, against the measured 0.5), and the mean absolute error was 0.18 eV (20% of the mean size) in rev-vdW-DF2, 0.33 (37%) in r²SCAN+rVV10, 0.18 (21%) in optB88-vdW and 0.27 (30%) in RPBE. These are too few for a pass.", "A lower arrangement may exist. A fragment that is no step's reactant has seldom had such a start.", "Of 161 random states and tops on covered faces, a search twice as long from another seed found one lower by over 0.1 eV for 29 (18%), by 1.12 eV at most, and only a higher one for 25. It found one for 1 of the 2 that had none.", "In 14 random cases with no spin in the narrower cells, VASP's r²SCAN+rVV10 gave the saddles' heights over their two ends within 0.008 eV of this program's on average (1.0% of their mean size), and 0.04 eV at worst."], "search": "The learned potential PET-MAD relaxed 118 starts, and then 64 changes to the lowest. Some were set aside, as one of the slab's atoms left its site (11 starts); it broke up (8 starts); a spectator broke up (2 starts). Another learned potential relaxed the lowest again. DFT relaxed 5 of the proposed structures.", "reaction": "CH4(g) + SiH4(g) → SiH2CH3* + 1.5 H2(g)", "its_energy_eV": {"covered": {"rev-vdW-DF2": 0.36, "r²SCAN+rVV10": 0.38, "optB88-vdW": 0.33, "RPBE": 1.45, "range": "1.12 eV, 178% of their mean size (0.05 eV without RPBE)", "signs": "agree"}, "clean": {"rev-vdW-DF2": -0.83, "r²SCAN+rVV10": -0.9, "optB88-vdW": -0.62, "RPBE": -0.04}}, "rise_from_the_clean_face_eV": {"rev-vdW-DF2": 1.2, "r²SCAN+rVV10": 1.28, "optB88-vdW": 0.95, "RPBE": 1.5, "range": "0.55 eV, 45% of their mean size (0.33 eV without RPBE)", "signs": "agree"}, "in_rev-vdW-DF2": {"bonded": "Si to 1 Si and 1 Ta; H to 1 Ta", "bonded_on_the_clean_face": "Si to 2 Si and 2 Ta; H to 1 Ta (×2)", "bonds_to_the_slab_Å": {"Si5–Si(s)": [2.33], "Si5–Ta(s)": [2.82], "H6–Ta(s)": [1.95]}, "own_bonds_Å": {"C1–H2": 1.09, "C1–H3": 1.1, "C1–H4": 1.1, "C1–Si5": 1.89, "Si5–H6": 1.62, "Si5–H7": 1.49}, "bader_charge_e": -0.22, "bader_charges_e": {"C1": -0.69, "H2": 0.02, "H3": 0.01, "H4": 0.02, "Si5": 1.71, "H6": -0.63, "H7": -0.65}, "work_function_eV": {"the_layer_alone": 3.86, "with_it": 3.75}, "wavenumbers_cm-1": "106 125 170 205 224 288 505 637 671 734 756 866 1230 1338 1402 1402 1458 2172 2942 3009 3064", "to_the_nearest_spectators_Å": ["H2–H(l) 2.14", "H7–H(l) 2.34", "H2–H(l) 2.69"], "structure_Å": "C1 0.00 0.00 3.08; H2 0.29 -1.05 3.01; H3 0.77 0.54 3.65; H4 -0.95 0.06 3.64; Si5 -0.26 0.86 1.42; H6 1.26 0.96 0.87; H7 -0.58 2.27 1.77; Ta(s) 1.07 0.86 -1.07; Si(s) -1.37 -0.22 -0.32; H(l) 1.81 -2.06 1.90; H(l) -0.80 4.23 0.52; H(l) 0.41 -3.65 2.28"}, "doubts": ["Some of these results are doubtful; see the notes after them."], "notes_on_the_results": {"doubts": ["SiH2CH3*, with the layer, moves an atom of the slab by about 1.77 Å, so it doesn't simply lie on the face as that was cut.", "In rev-vdW-DF2 1 of 5 starts of SiH2CH3* didn't stay as they were. The lowest of those moved an atom of the surface by 1.9 Å, 0.05 eV above the given state."]}, "run_times": ["a search for a fragment's layers with the learned potential PET-MAD (167 atoms): 6,184 s on 16 vCPUs (AMD EPYC).", "anneals by molecular dynamics, and relaxations with a learned potential, and not DFT (135 atoms): 141 s on one shared H100.", "relaxations with a learned potential, and not DFT, 2 runs (135 to 142 atoms): 2 s each on one shared H100.", "rev-vdW-DF2 relaxation of a slab in our DFT code, 10 runs (135 to 142 atoms): 163 to 658 s each on 16 vCPUs (AMD EPYC, Intel Xeon).", "rev-vdW-DF2 single point on a slab in our DFT code, with a search for lower electronic states, 4 runs (135 to 142 atoms): 43 to 925 s each on 16 vCPUs (AMD EPYC, Intel Xeon).", "a search for a fragment's poses with the learned potential PET-MAD (94 atoms): 200 s on 16 vCPUs (AMD EPYC).", "a search for a fragment's poses among spectators with the learned potential PET-MAD (142 atoms): 1,204 s on 16 vCPUs (Intel Xeon).", "r²SCAN+rVV10 single point on a slab in our DFT code, with a search for lower electronic states, 2 runs (135 to 142 atoms): 309 to 311 s each on 16 vCPUs (AMD EPYC, Intel Xeon).", "optB88-vdW single point on a slab in our DFT code, with a search for lower electronic states, 2 runs (135 to 142 atoms): 128 to 237 s each on 16 vCPUs (AMD EPYC, Intel Xeon).", "RPBE single point on a slab in our DFT code, with a search for lower electronic states, 2 runs (135 to 142 atoms): 62 to 123 s each on 16 vCPUs (AMD EPYC).", "rev-vdW-DF2 force constants of an adsorbate by finite differences in our DFT code, 2 runs (142 atoms): 347 to 972 s each on 16 vCPUs (AMD EPYC, Intel Xeon)."]}